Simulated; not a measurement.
{"formula": "SrCaZnSbAs", "space_group": "Cmc2_1", "property": "large polarons", "method": {"name": "r²SCAN+rVV10, by Fröhlich's model and Feynman's solution of it, from the band masses, the Born charges and the vibrations at Γ, with the response to a field in r²SCAN", "program": "dft", "known_error": "In our tests on six simple semiconductors and halides, the electrons' coupling lay within 20% of the value that follows from measurements in five (listed by Devreese, arXiv:cond-mat/0004497) and was half of it in CuCl (whose measured phonon we took from memory), and holes, edges of d or f bands and compounds of Pb, Bi or Po weren't tested."}, "notes": ["Spin–orbit coupling is left out. Where an edge is made of the levels of Sb or As, other than s levels, it can change that carrier's mass severalfold, and the other values change with the mass.", "Masses are in electron masses, at the polar phonons' energy from each band edge, and α is the Fröhlich coupling. The model leaves out short-range forces, which can trap a carrier whatever its α.", "Here k is in the reciprocal vectors of the cell that is given.", "The remaining notes are on the crystal's structure and ground state.", "Without spin–orbit coupling, a narrow gap in r²SCAN+rVV10 of a compound of Sb, Te, Hg or Tl can be too wide as well as too narrow."], "caution": "Some of these results are doubtful; see the notes after them.", "structure": {"cell": {"a": 4.392, "b": 16.537, "c": 7.512}, "sites": [["Sr", "4a", 0, 0.2175, 0], ["Ca", "4a", 0, 0.0285, 0.3551], ["Zn", "4a", 0, 0.4101, 0.1962], ["Sb", "4a", 0, 0.4305, 0.5681], ["As", "4a", 0, 0.1596, 0.609]], "relaxed_in": "r²SCAN+rVV10", "starting_structure": "a calculated one from the Open Quantum Materials Database"}, "values": {"electron_frohlich_coupling": null, "electron_polaron_binding_meV": null, "electron_polaron_mass_m_e": null, "hole_frohlich_coupling": 0.633, "hole_polaron_binding_meV": 15, "hole_polaron_mass_m_e": 0.39, "mean_longitudinal_polar_phonon_meV": 23}, "ground_state": {"method": "r²SCAN+rVV10", "program": "dft", "energy_above_hull_meV_per_atom": 21, "magnetic_order": "none"}, "notes_on_the_results": {"notes": ["ε∞ is 10.09 and ε₀ is 16.4, and 1/ε∞ − 1/ε₀, as a mean over directions, is 0.0381. The longitudinal polar modes that screen most lie between 16 and 28 meV.", "Electrons, at the zone-boundary point k = (0, 1, 0): the conductivity mass is 0.28, and α uses ⟨√m⟩² = 0.36. Summed over the polar modes, α is 0.57, and with a mean phonon of 23 meV the length √(ħ/2mω) is 21.4 Å. The polaron is bound by 13.3 meV, and its mass is 0.32. With the band's anisotropy, the coupling is taken to add to the polaron's mass as α = 0.73 would in a round band. By direction and band, the masses run from about 0.12 to 1.2 or more, so one mass stands for them only roughly. None of these numbers for the electrons counts as a value, since in r²SCAN+rVV10 another valley at Γ, or a flat stretch of the band, lies within 0.05 eV of their edge, and the model leaves that out.", "Holes, at Γ: the conductivity mass is 0.33, and α uses ⟨√m⟩² = 0.44. Summed over the polar modes, α is 0.63, and with a mean phonon of 23 meV the length √(ħ/2mω) is 19.4 Å. The polaron is bound by 14.6 meV, and its mass is 0.39. With the band's anisotropy, the coupling is taken to add to the polaron's mass as α = 0.84 would in a round band. By direction and band, the masses run from about 0.13 to 1.1 or more, so one mass stands for them only roughly.", "With so narrow a calculated gap, ε∞ and a light band's mass can be far off, and the polarons' values with them."]}, "run_times": {"this_property": ["r²SCAN+rVV10 finite-difference Γ-point phonons with their ground state (10 atoms, 160 k-points): 3.4 min on 16 vCPUs (Intel Xeon).", "r²SCAN DFPT permittivity and Born charges with their ground state (10 atoms, 160 k-points, further k-points of its own for the field's response): 66 s on 16 vCPUs (AMD EPYC).", "r²SCAN+rVV10 single point with band energies, 2 runs (10 atoms, 80 k-points, bands at 56 k-points): 11 to 14 s each on 16 vCPUs (Intel Xeon).", "r²SCAN+rVV10 single point with band energies, 4 runs (10 atoms, 80 k-points): from 17 s (bands at 5 k-points) to 21 s (bands at 9 k-points) on 4 vCPUs (Intel Xeon), summing to 75 s.", "Together these used 83 vCPU-minutes."]}}